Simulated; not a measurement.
{"formula": "Ni2Pd5", "space_group": "C2/c", "property": "magnetic ground state among collinear orders", "method": {"name": "r²SCAN", "program": "dft", "known_error": "On metals of V to Ni other than oxides and halides in our tests, it told rightly whether a magnet has a net moment or is an antiferromagnet in 82 of 96, made strong magnets' net moments 14% too large on average, and gave moments to 13 of 22 that have no magnetic order. Its competing phases and elements may have used any of our builds. Put on one zero, their energies agreed within 0.13 meV per atom in nine of ten, but about one magnetic run in fifty ended in another state."}, "notes": ["The moments are spins alone, and a site's is that within a sphere whose radius is about 0.4 of its atom's shortest bond.", "A label such as Pd1 counts that element's sites, in the structure's order.", "Moments that are too large can reverse the polarisation's sign, as they do in iron.", "In our tests r²SCAN made most magnetic metals' net moments too large, a few by over half. A weak moment can be several times too large, and even a large one may not be real."], "caution": "Some of these results are doubtful; see the notes after them.", "structure": {"cell": {"a": 12.117, "b": 4.643, "c": 7.005, "beta": 94.46}, "sites": [["Ni", "8f", 0.0715, 0.1816, 0.1092], ["Pd", "4e", 0, 0.7089, 0.25], ["Pd", "8f", 0.1326, 0.3266, 0.4577], ["Pd", "8f", 0.2158, 0.1649, 0.822]], "relaxed_in": "r²SCAN", "starting_structure": "a calculated one from the Alexandria database"}, "values": {"magnetic_order": "ferromagnetic", "kind_of_order_is_decided_in_this_method": true, "net_moment_μB_per_formula_unit": 3.53, "magnetisation_T": 0.42, "site_moments_μB": {"Ni": 1.19, "Pd1": 0.3, "Pd2": 0.29, "Pd3": 0.23}, "spin_polarisation_at_fermi_level_percent": -64, "list_of_orders": [{"order": "parallel spins", "energy_meV_per_magnetic_atom": 0}, {"order": "spins opposed in none of the Ni–Ni pairs at 2.73 Å, none at 2.79 Å, none at 3.70 Å and all at 4.74 Å", "energy_meV_per_magnetic_atom": 20}, {"order": "spins opposed in none of the Ni–Ni pairs at 2.73 Å, 1/4 at 2.79 Å, 1/4 at 3.70 Å and none at 4.74 Å", "energy_meV_per_magnetic_atom": 28}, {"order": "spins opposed in none of the Ni–Ni pairs at 2.73 Å, all at 2.79 Å, none at 3.70 Å and half at 4.74 Å", "energy_meV_per_magnetic_atom": 38}, {"order": "spins opposed in all of the Ni–Ni pairs at 2.73 Å, none at 2.79 Å, none at 3.70 Å and none at 4.74 Å", "energy_meV_per_magnetic_atom": 58}]}, "ground_state": {"method": "r²SCAN", "program": "dft", "energy_above_hull_meV_per_atom": 49}, "notes_on_the_results": {"notes": ["By their coarse meshes of k-points, the list's energies can be several meV off.", "The polarisation is averaged over about 0.1 eV, and is negative since it favours the minority spin.", "Another structure of this formula, one from our own calculations in space group I4/mmm, lies 48 meV per atom below the crystal.", "This is the lowest state found from 15 collinear starts. The list's distances and energies, per Ni, are from rougher runs with fewer k-points, on the structure relaxed from parallel spins. With the two compared states relaxed and with the full k-points, the best other state lies 18.5 meV per Ni higher. The list leaves out further states, from +43 up."]}}